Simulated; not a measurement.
{"formula": "Ca5Ir3O12", "space_group": "P-62m", "property": "dilute substitutional solute", "of": {"solute": "Co"}, "method": {"name": "r²SCAN supercell, relaxed in a fixed cell and corrected for its strain", "program": "dft", "known_error": "In pure non-magnetic metals, plain r²SCAN missed 22 measured heats of solution by 0.13 eV on average and up to 0.5, 32 changes of volume by 0.6 Å³ and up to 3.8, with transition metals' the worst, and 18 bindings with a vacancy by 0.07 eV and up to 0.2, and all three heats at saturation were 0.3 to 0.7 eV too high; no compound was checked; no magnet was checked in this functional."}, "notes": ["An element's sites are numbered in the order in which the structure lists them.", "The values leave out spin–orbit coupling.", "The remaining notes are on the crystal's structure and ground state.", "Without a U, r²SCAN can turn an insulating oxide or halide with moments into a metal.", "The magnetic orders were compared without spin–orbit coupling, which is strong on Ir, and can change which is lowest.", "r²SCAN can give a metal moments that are too large, or that the real one lacks, and can choose the wrong order."], "caution": "The crystal's structure or ground state is in some doubt; see the notes after the results.", "values": {"replaces": "Ir", "heat_of_solution_from_its_element_eV": -1.41, "chemical_potential_of_the_replaced_atom_for_that_heat_from_its_element_eV": -1.1, "heat_of_solution_at_saturation_eV": 0.44, "change_of_volume_Å3_per_solute_atom": -5.1, "solute_moment_μB": 0.7}, "structure": {"cell": {"a": 9.393, "c": 3.205}, "sites": [["Ca", "2c", "1/3", "2/3", 0], ["Ca", "3f", 0.285, 0, 0], ["Ir", "3g", 0.6683, 0, 0.5], ["O", "3f", 0.5381, 0, 0], ["O", "3f", 0.8018, 0, 0], ["O", "6k", 0.2058, 0.4452, 0.5]], "relaxed_in": "r²SCAN", "starting_structure": "a calculated one from the Open Quantum Materials Database"}, "ground_state": {"method": "r²SCAN", "program": "dft", "energy_above_hull_meV_per_atom": 0, "magnetic_order": "ferrimagnetic", "kind_of_order_is_decided_in_this_method": false}, "notes_on_the_results": {"notes": ["One atom of Co took the place of one of Ir or Ca or O in a ferrimagnetic supercell of 60 atoms that repeats every 9.4 Å, and the atoms were relaxed in the fixed cell. Each of 12 unlike sites was calculated.", "Its heat of solution on Ir is −1.41 eV, counted from ferromagnetic fcc Co (space group Fm-3m, lower in r²SCAN than its usual form), so dissolving it gives off heat. That is for the growth of the host that favours the solute most, with a chemical potential, counted from the element at 0 K, of −1.10 eV for Ir, in equilibrium with O₂ gas at 1000 K and 1 bar and solid CaO from the Materials Project. The heat would be −1.40 eV on Ir, −0.54 eV on Ca2, −0.49 eV on Ca2, 0.06 eV on Ca1, 2.42 eV on O2, 2.42 eV on O2, 3.50 eV on O1, 3.51 eV on O1, 4.82 eV on O3, 4.86 eV on O3 and 4.88 eV on O3, in the growth that favours each. So those differences needn't be site preferences. The Co prefers the site of Ir to that of Ca2 by 1.14 eV where the host is grown poorest in Ir, the site of Ir to that of Ca2 by 0.42 eV where it is poorest in Ca, and the site of Ir to that of Ca2 by 0.51 eV where it is poorest in O. At saturation the heat on Ir is 0.44 eV, with chemical potentials, counted from the elements at 0 K, of −1.86 eV for Co and −1.10 eV for Ir, in equilibrium with O₂ gas at 1000 K and 1 bar, solid CaO from the Materials Project and solid Ca₂Co₅O₁₀ (structure by analogy). That heat depends on how stable solid Ca₂Co₅O₁₀ really is, for which only a predicted structure was used. The higher the heat at saturation, the less dissolves. r²SCAN puts the magnetic metal Co too low in energy beside many of its compounds, so a heat that is counted from it may be some tenths of an eV too high, above all where the solute loses its moment.", "With the Co on Ir, relaxing moves the nearest atoms: 6 O by 0.07 Å inwards on average. The Co stays on the site, and as nearest neighbours has 6 O at 1.88 to 1.96 Å. By the cell's stress and the host's bulk modulus, each atom of Co would shrink the crystal by 5.1 Å³, or 41% of a mean atom's volume. For the fixed cell's strain, 0.01 eV has been taken off its energy there. The Co has a moment of 0.73 μB, along the host's. It changes the crystal's net moment by −0.42 μB.", "On Ir the Co would change the volume by −5.0 Å³, has a moment of 0.70 μB against the host's, and has 6 O at 1.89 to 1.96 Å. On Ca2 it would change the volume by −5.9 Å³, has a moment of 2.43 μB against the host's, and has 7 O at 2.01 to 2.61 Å. On Ca2 it would change the volume by −5.6 Å³, has a moment of 2.49 μB along the host's, and has 7 O at 2.00 to 2.65 Å. On Ca1 it would change the volume by −2.3 Å³, ends 0.69 Å off the site, has a moment of 2.46 μB against the host's, and has 5 O at 2.09 to 2.13 Å. On O2 it would change the volume by −1.0 Å³, ends 1.31 Å off the site, has a moment of 2.27 μB along the host's, and has 2 O at 1.97 Å.", "No site between the atoms was calculated. Each cell was relaxed again after the Co had been pushed 0.3 Å off its place, so that no symmetry could hold it. That lowered the cell's energy by 0.08 eV for the lone Co on O2, 0.24 eV for the lone Co on O2, 0.08 eV for the lone Co on O1 and 0.09 eV for the lone Co on O1, and the results above are for those forms. A lower form may still have been missed. Zero-point motion and the entropy of vibrations are left out.", "The remaining notes are on the crystal's structure and ground state.", "The magnetic order is undecided, since the lowest states are too close to rank with confidence.", "Spin–orbit coupling takes the ground state's density of states at the Fermi level from 0.15 to 0.20 per eV per atom."]}, "run_times": {"this_property": ["Choice of a supercell: 2 s on 16 vCPUs (Intel Xeon).", "r²SCAN single point, 51 runs (spin-polarised): from 38 s (60 atoms, 3×3×3 k-mesh) to 13 min (60 atoms, 6×6×6 k-mesh) on 16 vCPUs, summing to 2.6 h.", "r²SCAN relaxation in a fixed cell, 44 runs (60 atoms, 3×3×3 k-mesh, spin-polarised): from 39 s (2 steps) to 4.1 min (9 steps) on 16 vCPUs, summing to 97 min.", "Together these used 67 vCPU-hours.", "Its runs, timed or not, include those on the perfect crystal, but not any shared ones behind its elements' energies and its competing phases."]}}